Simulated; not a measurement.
{"formula": "CoBr2", "space_group": "P-3m1", "property": "the elastic constants, and the bulk, shear and Young's moduli", "method": {"name": "small strains, starting from the crystal as relaxed in r²SCAN+D4", "program": "our DFT code", "run_in": "r²SCAN+D4", "as_run": ["Our DFT code strained the relaxed crystal, in r²SCAN+D4."], "by_quantity": ["bulk modulus: r²SCAN+D4, Hill's mean"], "in_general": "The cell is strained slightly along each independent direction, its atoms are relaxed, and the elastic constants are read from the stresses, in the ground state's own method and magnetic order. The moduli are Hill's means for a dense polycrystal at 0 K. They say how a perfect crystal gives at first, and nothing of when it yields or breaks. Our DFT code, VASP or ABINIT gives the forces and stresses, and our own scripts fit the constants to them. Outside our DFT code they also relax the atoms, and they correct VASP's stress for its cutoff."}, "notes": ["Our DFT code strained the relaxed crystal, in r²SCAN+D4."], "caution": "Some of these results are doubtful; see the notes after them.", "values": {"bulk_modulus_in_GPa": 23, "shear_modulus_in_GPa": 12, "Young's_modulus_in_GPa": 31}, "structure": {"cell": {"a": 3.729, "c": 6.138}, "sites": [["Co", "1a", 0, 0, 0], ["Br", "2d", "1/3", "2/3", 0.2322]], "relaxed_in": "r²SCAN+D4", "starting_structure": "a calculated one from the Materials Project"}, "notes_on_the_results": {"notes": ["Elastic constants in GPa (atoms relaxed under strains of about 1%, x along a and y in the plane of a and b): C₁₁ = 71.2, C₁₂ = 26.0, C₁₃ = 7.6, C₃₃ = 23.1, C₄₄ = 5.7, C₁₄ = −1.5.", "A polycrystal, by Hill's mean: bulk modulus 23.2 GPa, shear modulus 12.3 GPa, Young's modulus 31.4 GPa, Poisson's ratio 0.27. The crystal is so anisotropic that the mean is only a rough guide, since Reuss's and Voigt's bounds put the bulk modulus between 18.9 and 27.5 GPa and the shear modulus between 9.5 and 15.1 GPa.", "A scan of these strained cells with the program dftd4 found no sharp step in D4."]}, "run_times": {"this_calculation": ["Our DFT code, r²SCAN+D4 relaxation in a fixed cell for the elastic constants, 4 runs (6 atoms, 144 k-points, spin-polarised): from 32 s (3 steps) to 67 s (4 steps) on 16 vCPUs (Intel Xeon), summing to 3.1 min.", "Our DFT code, r²SCAN+D4 relaxation in a fixed cell for the elastic constants (6 atoms, 144 k-points, spin-polarised, 1 step): 34 s on 4 vCPUs (Intel Xeon).", "dftd4, D4 dispersion coefficients under strain (6 atoms): 1 s on 4 vCPUs (AMD EPYC).", "Together these used 52 vCPU-minutes."]}}